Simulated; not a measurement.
{"material": "amorphous Si₃₉H₃₅C₂₆ at 1.929 g/cm³", "family": "covalent amorphous films", "design": {"base": "C", "second": "H", "second_percent": 35, "third": "Si", "third_percent": 39, "fourth": null, "fourth_percent": 0, "packing": 86}, "nominal_atomic_percent": {"C": 26.0, "H": 35.0, "Si": 39.0}, "method": "One cell of this glass, which learned potentials quenched from the melt and DFT then relaxed. One cell's values scatter about the glass's. Springs hindered gas molecules from forming while it was hot, and where there is Si they also hinder any O from bonding to C or H. The density is an input. So fast a quench leaves far more dangling bonds than a real film has, and the composition may really crystallise or unmix. VASP then calculated the cells in r²SCAN+rVV10 at one k-point, without spin. A cell counts as relaxed if no force is over 0.15 eV/Å. A learned potential proposes how the ions follow a strain or a field, and directions in which it slides are pinned. That can leave one cell's modulus a fifth too high. The moduli are Voigt's averages, an upper bound. Neighbours are counted within 0.4 Å of the sum of their covalent radii but not across four-membered rings, and their means are over the atoms other than hydrogen. The mean bond length averages each kind of bond's median, and leaves out bonds to hydrogen. The formation energy is from the elements' crystals and molecules, whose runs had their own cutoff and k-meshes, with no correction. The electrons' responses are plain r²SCAN's. The spectrum is of independent electrons on a finer mesh, with the empty bands raised by HSE06's shift. The index is at 633 nm, from ε∞ in a finite field, with that spectrum's dispersion. A defect's absorption can pull a cell's index below √ε∞.", "check_against_measurements": {"summary": "Against measurements on deposited films, at their measured densities, this method's mean error, and its root-mean-square error in a change, were: Young's modulus 15% high and 31% (9 cases, and 4 with no value); index 31% high and 76% (10 cases, and 7 with no value); dielectric constant κ 4% low and 23% (13 cases, and 1 with no value). Over amorphous materials of all sorts, they were 1% high and 2% for 50 bond lengths, and 1% high and 13% for 53 coordination numbers. The index did no better than predicting no change. No formation energy or thermal conductivity was compared.", "properties": {"Young's modulus": {"bar": "missed, with an error in a change of 31%, against a bar of 22% and 143% for predicting no change", "least_change_taken_as_resolved": "37%"}, "dielectric constant κ": {"bar": "missed, with an error in a change of 23%, against a bar of 15% and 40% for predicting no change", "least_change_taken_as_resolved": "27%"}, "mean bond length": {"bar": "missed, with an error in a change of 2.7% among films, against a bar of 2% and 22% for predicting no change", "least_change_taken_as_resolved": "4%"}, "mean coordination number": {"bar": "missed, with an error in a change of 13% (15% among films), against a bar of 10% and 69% for predicting no change", "least_change_taken_as_resolved": "17%"}}, "failed": {"refractive index": "an error in a change of 76%, against a bar of 3.5% and 18% for predicting no change"}}, "caution": "Some of these results are doubtful; see the notes after them.", "atoms_in_the_cell": {"C": 35, "H": 46, "Si": 52}, "density_g_per_cm3": 1.929, "youngs_modulus_gpa": 82.437, "mean_coordination": 3.989, "mean_bond_length_angstrom": 1.93, "formation_energy_ev_per_atom": 0.077, "pressure_gpa": -0.76, "static_dielectric_constant": 6.855, "refractive_index": 2.261, "bulk_modulus_gpa": 44.75, "shear_modulus_gpa": 34.551, "electronic_dielectric_constant": 4.756, "hse06_gap_between_levels_at_gamma_ev": 1.257, "failures": [], "structure_from_the_learned_potential": {"cubic_cell_side_angstrom": 11.838, "positions_angstrom": {"C": [[3.594, 7.576, 1.442], [4.122, 8.404, 4.254], [0.16, 8.154, 5.744], [8.92, 10.953, 9.006], [6.172, 4.188, 10.074], [5.632, 6.553, 8.261], [1.308, 9.143, 2.991], [1.977, 11.52, 9.884], [7.055, 1.172, 10.384], [2.577, 10.204, 5.777], [2.455, 6.705, 10.286], [5.76, 11.715, 8.395], [9.321, 11.715, 0.296], [4.11, 9.049, 9.435], [6.827, 7.122, 5.247], [5.461, 9.192, 6.81], [3.159, 4.488, 8.419], [1.983, 9.481, 11.699], [11.34, 10.434, 10.477], [3.231, 1.608, 1.209], [10.555, 9.161, 1.279], [3.205, 10.807, 2.272], [3.024, 4.38, 0.456], [0.447, 11.772, 1.237], [3.947, 1.982, 9.961], [9.927, 8.438, 8.028], [0.324, 6.059, 8.009], [5.334, 6.745, 11.398], [9.793, 5.903, 5.949], [1.134, 8.709, 8.942], [6.75, 9.089, 9.802], [4.705, 11.236, 11.352], [2.997, 7.301, 7.073], [11.38, 7.405, 10.766], [11.759, 10.915, 7.422]], "H": [[7.996, 9.217, 0.854], [9.33, 8.528, 5.262], [5.555, 0.33, 2.08], [8.004, 1.369, 7.777], [3.06, 2.728, 6.216], [7.397, 4.451, 5.588], [10.904, 10.8, 3.289], [10.155, 4.941, 11.378], [10.246, 1.309, 2.52], [7.972, 6.149, 9.452], [1.261, 5.447, 2.267], [7.988, 3.228, 0.022], [6.006, 4.547, 1.005], [10.438, 1.171, 10.013], [0.074, 4.249, 5.015], [11.756, 0.14, 7.164], [7.8, 5.626, 11.747], [1.498, 5.713, 5.571], [8.558, 10.588, 2.701], [2.681, 3.523, 3.154], [4.544, 5.171, 6.131], [8.702, 3.221, 9.611], [7.519, 4.577, 7.686], [0.569, 3.398, 1.334], [4.963, 3.461, 2.45], [0.902, 4.34, 10.045], [7.092, 1.1, 1.249], [10.676, 6.441, 1.344], [0.143, 10.761, 4.875], [10.724, 3.665, 7.306], [9.712, 5.269, 8.715], [9.319, 10.561, 6.302], [2.824, 5.978, 3.646], [10.624, 5.238, 3.274], [10.834, 2.159, 0.357], [9.688, 3.519, 4.632], [1.662, 1.031, 3.454], [5.104, 6.064, 3.158], [1.498, 2.417, 11.027], [8.927, 7.351, 2.649], [0.895, 6.484, 3.728], [8.31, 5.488, 3.706], [0.951, 3.407, 7.07], [5.297, 3.071, 7.884], [6.195, 8.089, 2.35], [5.866, 1.69, 6.213]], "Si": [[1.676, 5.335, 9.248], [0.318, 7.824, 3.867], [3.298, 10.294, 10.573], [10.654, 0.924, 1.148], [6.923, 5.326, 8.802], [9.985, 10.31, 7.597], [6.584, 10.308, 5.684], [4.076, 5.798, 7.391], [10.555, 4.724, 4.665], [3.572, 3.299, 1.986], [3.87, 6.898, 3.177], [5.365, 8.091, 0.892], [7.539, 0.283, 0.1], [5.264, 0.69, 10.074], [5.528, 9.892, 8.524], [5.418, 0.314, 6.555], [2.79, 7.989, 8.781], [2.894, 9.861, 3.88], [11.777, 10.227, 2.244], [2.529, 9.121, 1.539], [3.163, 11.756, 6.654], [3.535, 6.235, 11.776], [6.052, 8.476, 4.217], [6.208, 10.074, 11.538], [10.163, 7.749, 6.204], [10.341, 7.693, 2.359], [6.239, 7.553, 6.823], [11.457, 7.61, 8.839], [7.524, 2.939, 10.473], [10.566, 5.124, 7.525], [6.37, 5.25, 11.602], [2.001, 0.483, 2.114], [11.262, 5.857, 11.752], [7.999, 5.729, 5.141], [2.647, 1.075, 8.807], [9.99, 11.631, 10.366], [1.252, 6.798, 6.537], [1.208, 4.699, 1.001], [9.021, 10.177, 1.346], [4.356, 0.069, 1.278], [7.557, 0.347, 8.759], [0.681, 10.449, 9.015], [5.472, 7.716, 9.817], [4.645, 3.494, 9.159], [0.93, 11.027, 11.448], [0.698, 9.977, 5.983], [2.321, 3.047, 7.469], [10.445, 8.945, 11.217], [8.634, 9.148, 9.534], [2.918, 2.548, 11.447], [3.771, 8.706, 6.082], [1.28, 8.075, 10.718]]}}, "structure_relaxed_by_dft": {"cubic_cell_side_angstrom": 11.838, "positions_angstrom": {"C": [[3.641, 7.591, 1.442], [4.157, 8.453, 4.271], [0.159, 8.134, 5.719], [8.913, 10.943, 8.968], [6.188, 4.181, 10.134], [5.609, 6.515, 8.308], [1.31, 9.118, 2.965], [1.992, 11.516, 9.846], [7.062, 1.156, 10.369], [2.552, 10.179, 5.763], [2.472, 6.725, 10.287], [5.714, 11.72, 8.399], [9.309, 11.663, 0.265], [4.126, 9.049, 9.412], [6.908, 7.208, 5.379], [5.439, 9.17, 6.762], [3.147, 4.498, 8.476], [1.995, 9.485, 11.689], [11.346, 10.422, 10.448], [3.197, 1.601, 1.205], [10.543, 9.112, 1.23], [3.19, 10.81, 2.272], [3.031, 4.379, 0.456], [0.419, 11.748, 1.222], [3.944, 1.981, 9.976], [9.931, 8.42, 8.02], [0.334, 6.045, 8.006], [5.35, 6.745, 11.377], [9.801, 5.887, 5.964], [1.144, 8.702, 8.924], [6.759, 9.082, 9.776], [4.7, 11.228, 11.359], [2.999, 7.269, 7.072], [11.398, 7.384, 10.746], [11.757, 10.892, 7.406]], "H": [[8.008, 9.14, 0.7], [9.333, 8.522, 5.25], [5.568, 0.328, 2.052], [7.977, 1.368, 7.746], [3.218, 2.803, 6.316], [7.354, 4.507, 5.639], [10.858, 10.7, 3.267], [10.155, 4.953, 11.42], [10.185, 1.229, 2.527], [7.975, 6.152, 9.478], [1.335, 5.588, 2.231], [8.0, 3.188, 0.063], [6.005, 4.597, 1.069], [10.418, 1.166, 10.014], [0.072, 4.208, 5.05], [11.763, 0.119, 7.14], [7.819, 5.64, 11.797], [1.492, 5.685, 5.553], [8.438, 10.483, 2.612], [2.714, 3.549, 3.172], [4.566, 5.101, 6.178], [8.719, 3.215, 9.64], [7.516, 4.559, 7.723], [0.572, 3.471, 1.438], [4.993, 3.428, 2.4], [0.833, 4.444, 10.123], [7.103, 1.088, 1.23], [10.786, 6.398, 1.381], [0.094, 10.746, 4.839], [10.708, 3.646, 7.358], [9.722, 5.301, 8.756], [9.359, 10.52, 6.255], [2.871, 6.057, 3.659], [10.624, 5.211, 3.3], [10.792, 2.146, 0.378], [9.659, 3.503, 4.666], [1.608, 1.023, 3.455], [5.181, 6.099, 3.201], [1.462, 2.436, 11.007], [8.936, 7.24, 2.548], [0.89, 6.45, 3.707], [8.292, 5.521, 3.735], [1.015, 3.451, 7.003], [5.303, 3.152, 7.925], [6.4, 7.779, 1.974], [5.737, 1.74, 6.333]], "Si": [[1.676, 5.356, 9.268], [0.333, 7.801, 3.852], [3.304, 10.299, 10.548], [10.62, 0.891, 1.148], [6.922, 5.305, 8.847], [9.998, 10.31, 7.566], [6.699, 10.593, 5.847], [4.063, 5.762, 7.41], [10.557, 4.687, 4.688], [3.579, 3.286, 1.989], [3.956, 6.949, 3.195], [5.416, 8.061, 0.873], [7.531, 0.27, 0.078], [5.25, 0.689, 10.078], [5.537, 9.904, 8.487], [5.157, 0.394, 6.602], [2.796, 7.983, 8.768], [2.887, 9.872, 3.9], [11.773, 10.192, 2.211], [2.555, 9.128, 1.534], [2.843, 0.25, 6.324], [3.557, 6.246, 11.776], [6.015, 8.74, 4.716], [6.204, 10.059, 11.519], [10.167, 7.738, 6.193], [10.344, 7.647, 2.316], [6.221, 7.529, 6.928], [11.482, 7.604, 8.813], [7.54, 2.918, 10.502], [10.564, 5.112, 7.552], [6.386, 5.261, 11.646], [1.964, 0.476, 2.12], [11.312, 5.838, 11.707], [7.999, 5.758, 5.176], [2.701, 1.023, 8.691], [9.982, 11.612, 10.331], [1.256, 6.774, 6.525], [1.253, 4.733, 1.031], [8.983, 10.111, 1.277], [4.342, 0.07, 1.281], [7.522, 0.329, 8.71], [0.691, 10.446, 8.987], [5.471, 7.713, 9.817], [4.638, 3.511, 9.215], [0.933, 11.022, 11.421], [0.695, 9.982, 5.945], [2.343, 3.034, 7.498], [10.453, 8.928, 11.164], [8.641, 9.127, 9.48], [2.889, 2.535, 11.429], [3.694, 8.727, 6.088], [1.295, 8.093, 10.701]]}}, "notes_on_the_results": {"known_limit": "A later test found that the cells of amorphous Si₃₉H₃₅C₂₆ at 1.929 g/cm³ (a packing of 86) have partly unmixed. On average, H is 56% of the atoms in a cell's richer half and 18% in the other, where a random mix would give about 42% and 28%. The means over the cells may therefore depend on their size, and needn't be a uniform film's. "}, "run_times": ["melt and quenches on learned NEPs in LAMMPS, and an anneal on PET-MAD-S 1.6, 6 runs (131 to 133 atoms): 4,793 to 5,699 s each on 4 vCPUs (AMD EPYC, Intel Xeon).", "r²SCAN+rVV10 relaxation in VASP, 4 runs (131 to 133 atoms): 672 to 1,154 s each on 16 vCPUs (AMD EPYC, Intel Xeon).", "r²SCAN response to a field in VASP, 3 runs (131 to 133 atoms): 1,129 to 3,469 s each on 16 vCPUs (AMD EPYC, Intel Xeon).", "r²SCAN response to a field in VASP (again, by damped steps, as the Born charges had missed their sum rule) (131 atoms): 6,386 s on 16 vCPUs (AMD EPYC).", "r²SCAN+rVV10 force constants in VASP, 3 runs (131 to 133 atoms): 569 to 1,145 s each on 16 vCPUs (AMD EPYC).", "r²SCAN+rVV10 elastic constants in VASP, 4 runs (131 to 133 atoms): 905 to 1,471 s each on 16 vCPUs (AMD EPYC, Intel Xeon).", "HSE06 levels in VASP, 3 runs (131 to 133 atoms): 108 to 186 s each on 16 vCPUs (AMD EPYC).", "r²SCAN optical spectrum in VASP, 3 runs (131 to 133 atoms): 529 to 906 s each on 16 vCPUs (AMD EPYC, Intel Xeon)."]}